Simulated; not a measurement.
{"formula": "MnPd2Zn", "space_group": "I4/mmm", "property": "magnetic ground state among collinear orders", "method": {"name": "r²SCAN", "program": "dft", "known_error": "On metals of V to Ni other than oxides and halides in our tests, it told rightly whether a magnet has a net moment or is an antiferromagnet in 82 of 96, made strong magnets' net moments 14% too large on average, and gave moments to 13 of 22 that have no magnetic order. Its competing phases and elements may have used any of our builds. Put on one zero, their energies agreed within 0.13 meV per atom in nine of ten, but about one magnetic run in fifty ended in another state."}, "notes": ["The moments are spins alone, and a site's is that within a sphere whose radius is about 0.4 of its atom's shortest bond.", "Plain r²SCAN's moments in the antiferromagnetic metals that we tested were about right where the measured ones are large, but 1 to 2 μB too high where those are about 2 μB or less. Plain r²SCAN also gives moments, small or large, to many metals that have no magnetic order."], "caution": "Some of these results are doubtful; see the notes after them.", "values": {"magnetic_order": "antiferromagnetic", "kind_of_order_is_decided_in_this_method": true, "net_moment_μB_per_formula_unit": 0.0, "site_moments_μB": {"Mn": [4.1, -4.1]}, "list_of_orders": [{"order": "the ground state's order (spins opposed in none of the Mn–Mn pairs at 4.10 Å, all at 4.49 Å and none at 6.85 Å)", "energy_meV_per_magnetic_atom": -67}, {"order": "parallel spins", "energy_meV_per_magnetic_atom": 0}, {"order": "spins opposed in none of the Mn–Mn pairs at 4.10 Å, half at 4.49 Å and all at 6.85 Å", "energy_meV_per_magnetic_atom": 0.2}, {"order": "spins opposed in half of the Mn–Mn pairs at 4.10 Å, half at 4.49 Å and all at 6.85 Å", "energy_meV_per_magnetic_atom": 11.9}, {"order": "spins opposed in all of the Mn–Mn pairs at 4.10 Å, half at 4.49 Å and none at 6.85 Å", "energy_meV_per_magnetic_atom": 27}]}, "structure": {"cell": {"a": 4.063, "c": 6.955}, "sites": [["Mn", "2a", 0, 0, 0], ["Pd", "4d", 0, 0.5, 0.25], ["Zn", "2b", 0, 0, 0.5]], "relaxed_in": "r²SCAN", "starting_structure": "a calculated one from the Open Quantum Materials Database"}, "ground_state": {"method": "r²SCAN", "program": "dft", "energy_above_hull_meV_per_atom": 4}, "notes_on_the_results": {"notes": ["By their coarse meshes of k-points, the list's energies can be several meV off.", "Spins are parallel out to 4.06 Å, and opposed in all of the Mn–Mn pairs at 4.51 Å and in none at 5.75 Å. The spins form alternating (001) layers, 3.5 Å apart.", "This is the lowest state found from seven collinear starts. The list's distances and energies, per Mn, are from rougher runs with fewer k-points, on the structure relaxed from parallel spins. With the two compared states relaxed and with the full k-points, this state lies 66 meV per Mn below parallel spins. The list leaves out further states, from +26 up."]}}